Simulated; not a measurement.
{"formula": "Li3NdBi2S6", "space_group": "C2/m", "property": "relaxed structure and formation energy", "method": {"name": "r²SCAN", "program": "Our DFT code, and our DFT code for spin–orbit coupling", "known_error": "On compounds of trivalent lanthanides with 4f in the core in our tests, it missed measured volumes by 1.5% and five formation enthalpies by 0.1 eV per atom on average. Its competing phases and elements may have used any of our builds. Put on one zero, their energies agreed within 0.13 meV per atom in nine of ten, but about one magnetic run in fifty ended in another state."}, "notes": ["A learned potential took the relaxation's first steps, and DFT finished it. No distortion of lower symmetry was looked for, except any that an order of spins or orbitals brings, so the crystal may be unstable against one.", "The values with spin–orbit coupling rest on a further run, with no atom moved. All the others leave it out. In our tests on four compounds of Pb, formation energies lay 0.12 eV per atom below measured enthalpies on average without the coupling, and 0.03 below with it.", "The hull is built from a list of measured and predicted phases of these elements, in the same method. Most of those were relaxed by a learned potential and then loosely by DFT, which in a few left the potential's cell as it was.", "A label such as Li1 counts that element's sites, in the structure's order.", "The formation energy is relative to bcc Li, double hcp Nd, rhombohedral Bi and orthorhombic S₈.", "Our list of phases has no other structure of this formula, so none was compared.", "Nd is calculated as trivalent, with its 4f electrons held in the core, so their moment and levels are left out. Its PAW file is pslibrary's, regenerated with an added f projector that was set by agreement with VASP.", "Without spin–orbit coupling, the gap in r²SCAN of a compound of Pb, Bi or Po can be far wider than the real one, as it is in PbTe and Bi₂Te₃.", "With spin–orbit coupling a gap in r²SCAN is usually too narrow, so it needn't be nearer the real one than the gap without."], "values": {"formation_energy_eV_per_atom": -1.249, "energy_above_hull_meV_per_atom": 7, "band_gap_eV": 2.43, "gap_is_direct": false, "least_direct_gap_eV": 2.6, "density_g_per_cm3": 4.92, "volume_Å3_per_atom": 21.82, "magnetic_order_without_4f_moments": "none", "formation_energy_with_spin_orbit_eV_per_atom": -1.189, "band_gap_with_spin_orbit_eV": 1.75, "least_direct_gap_with_spin_orbit_eV": 2.04, "dimensions_of_bonding": 3, "is_polar": false, "nearest_neighbours_Å": {"Li–S": 2.63, "Bi–S": 2.8, "Nd–S": 2.84}, "neighbours": {"Li1": "6 S (2 at 2.72 and 4 at 2.78 Å) [LiS₆ octahedron, angles 87 to 93°]", "Li2": "6 S (2 at 2.63, 2 at 2.75 and 2 at 2.93 Å) [LiS₆ octahedron, uneven bonds, angles 83 to 96°]", "Nd": "6 S at 2.84 Å [NdS₆ octahedron]", "Bi": "6 S (2 at 2.80, 2 at 2.82 and 2 at 2.84 Å) [BiS₆ octahedron]", "S1": "3 Li (1 at 2.72 and 2 at 2.93 Å), 2 Bi at 2.80 Å and 1 Nd at 2.84 Å", "S2": "3 Li (1 at 2.63, 1 at 2.75 and 1 at 2.78 Å), 2 Bi at 2.82 and 2.84 Å and 1 Nd at 2.84 Å"}, "shortest_distances_of_other_pairs_Å": {"Li–Bi": 3.81, "Li–Li": 3.82, "Li–Nd": 3.91, "Bi–Bi": 3.97, "Nd–Bi": 3.99}, "lowest_mixture_of_other_formulas": [{"formula": "LiBiS2", "space_group": "R-3m", "share_of_atoms": 0.667, "formation_energy_eV_per_atom": -0.849, "structure_is_from": "the Materials Project"}, {"formula": "LiNdS2", "space_group": "Pnma", "share_of_atoms": 0.333, "formation_energy_eV_per_atom": -2.069, "structure_is_from": "our own calculations"}], "energy_above_that_mixture_meV_per_atom": 7}, "structure": {"cell": {"a": 6.921, "b": 12.034, "c": 6.681, "beta": 109.8}, "sites": [["Li", "2a", 0, 0, 0], ["Li", "4g", 0, 0.3177, 0], ["Nd", "2d", 0, 0.5, 0.5], ["Bi", "4h", 0, 0.1652, 0.5], ["S", "4i", 0.2474, 0, 0.7586], ["S", "8j", 0.2472, 0.1675, 0.2406]], "relaxed_in": "r²SCAN", "before_relaxation": {"source": "a calculated one from the Alexandria database", "space_group": "C2/m", "cell": {"a": 6.939, "b": 12.06, "c": 6.695, "beta": 109.87}, "sites": [["Li", "2a", 0, 0, 0], ["Li", "4g", 0, 0.3187, 0], ["Nd", "2d", 0, 0.5, 0.5], ["Bi", "4h", 0, 0.1653, 0.5], ["S", "4i", 0.2489, 0, 0.7599], ["S", "8j", 0.2472, 0.1671, 0.2396]]}}, "notes_on_the_results": {"notes": ["Through its 6 S, each Li shares edges with 6 Li, 2 Nd and 4 Bi, and corners with 2 Nd and 4 Bi. Through its 6 S, Nd shares edges with 6 Li and 6 Bi, and corners with 6 Li. Through its 6 S, Bi shares edges with 6 Li, 3 Nd and 3 Bi, and corners with 6 Li.", "Formation energies here have false steps from one lanthanide to the next. The energy above the hull mostly cancels these steps. These calculations overstate the lanthanides' contraction. In our r²SCAN tests against measured cells, insulators' volumes were typically 2% too large with Pr or Nd and 1 to 2% too small with Dy to Tm, against 0.5% too large with Y, La or Lu.", "No moments survive from a start with parallel spins.", "The band gap is indirect, from the zone-boundary point k = (0, 1, 0) to a point near k = (0, 0, 0.2). The least direct gap lies at the zone-boundary point k = (0, 1, 0). Here k is in the reciprocal axes of the conventional cell.", "The earlier builds can't add it with PAW files that hold 4f electrons in the core. The two runs' gaps are 1.75 eV with the coupling and 2.43 eV without it, and the gap that is given adds that change to the ground state's own."]}, "run_times": {"relaxation_and_ground_state": ["The learned potential PET-OMat, first guess at the structure, which DFT may not use (12 atoms): 7 s on 4 vCPUs (AMD EPYC).", "Our DFT code, r²SCAN single point, 2 runs (12 atoms): 14 s (36 k-points, spin-polarised) and 23 s (180 k-points) on 4 vCPUs (Intel Xeon).", "Our DFT code, r²SCAN relaxation (12 atoms, 36 k-points, 6 steps): 22 s on 4 vCPUs (Intel Xeon).", "Our DFT code, r²SCAN single point with band energies (12 atoms, 36 k-points, bands at 69 k-points): 8 s on 16 vCPUs (Intel Xeon).", "Our DFT code, r²SCAN single point with band energies (12 atoms, 36 k-points, bands at 15 k-points): 12 s on 4 vCPUs (Intel Xeon).", "Our DFT code, r²SCAN single point with band energies (12 atoms, 3×3×3 k-mesh, bands at 9 k-points): 13 s on 4 vCPUs (Intel Xeon).", "Our DFT code, r²SCAN+SOC single point with band energies (12 atoms, 3×3×3 k-mesh, bands at 9 k-points, with a search for the band edges over many further k-points): 38 s on 4 vCPUs (Intel Xeon).", "Together these used 11 vCPU-minutes."]}}